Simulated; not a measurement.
{"formula": "Nb8Ir", "space_group": "Fmmm", "property": "orbital make-up of the electronic states", "method": {"name": "r²SCAN, with Löwdin's projections of the states", "program": "our DFT code", "known_error": "In our tests on 61 crystals, our DFT code and VASP agreed within 0.05 eV on a centre and 1 point on a share nine times in ten, but another choice of orbitals often changes a share by 10 to 60% of itself, and typically moves a centre by 0.1 eV, or by 0.3 for an early metal's d and 0.7 for a metal's p."}, "notes": ["Our DFT code projects the states on free atoms' orbitals, made orthogonal by Löwdin's method, and our own script averages over energy, so counts and shares are approximate.", "A shell's centre is the mean energy of the middle 80% of its filled states, over all its element's atoms, and its marks are the means around their 10% and 90% points. Its count includes its share of the bonds, so a formally empty shell has one too.", "Energies are from the Fermi level, and states are counted down to −12 eV, or −17 for Nb 4d. A shell may have gaps between its marks, so its centre is a mean and needn't be a level. Weight in a distant band can pull a mark far out, and the centre too.", "Densities of states are of both spins, and are converged to about 5%, except beside narrow peaks and in dips. Those at the Fermi level are averaged over about 0.1 eV, so beside a steep edge they take in its tail.", "The rest of the states lies in shells that aren't named, such as most elements' outer s, or in no orbital, as between the atoms. Most metals' empty p shells aren't projected on, so their neighbours' counts and shares take in part of that weight.", "These states are calculated without spin–orbit coupling, which would split Ir 5d."], "structure": {"cell": {"a": 4.612, "b": 9.822, "c": 13.843}, "sites": [["Nb", "8h", 0, 0.3356, 0], ["Nb", "8i", 0, 0, 0.3364], ["Nb", "16m", 0, 0.1645, 0.1652], ["Ir", "4a", 0, 0, 0]], "relaxed_in": "r²SCAN", "starting_structure": "a calculated one from the Alexandria database"}, "values": {"filled_shells": {"Nb 4d": {"electrons_per_atom": 4.2, "centre_eV": -1.86, "lower_mark_eV": -3.9, "upper_mark_eV": -0.4}, "Ir 5d": {"electrons_per_atom": 7.7, "centre_eV": -3.6, "lower_mark_eV": -4.4, "upper_mark_eV": -1.7}}, "states_at_the_fermi_level_per_eV_per_atom": 0.81, "mean_states_per_eV_per_atom_in_ranges_from_the_fermi_level": {"−1.5 to 0 eV": 1.28, "−0.3 to 0 eV": 1.02, "0 to 0.3 eV": 0.62, "0 to 1.5 eV": 0.73}, "shares_at_the_fermi_level_percent": {"Nb 4d": 82, "Ir 5d": 3, "the rest": 15}, "states_at_the_fermi_level_per_eV_per_atom_of_its_element": {"Nb 4d": 0.75, "Ir 5d": 0.25}}, "ground_state": {"method": "r²SCAN", "program": "our DFT code", "energy_above_hull_meV_per_atom": 14, "magnetic_order": "none"}, "notes_on_the_results": {"notes": ["Within 1.5 eV of the Fermi level the density of states, per eV and atom and averaged over about 0.1 eV, is highest (1.61) at −0.65 eV. Within 1.5 eV of the Fermi level it is lowest (0.46) at +0.40 eV."]}, "run_times": {"this_property": ["Our DFT code, r²SCAN single point with density of states (9 atoms, 9×9×9 k-mesh, 17×17×17 k-mesh for the density of states): 43 s on 16 vCPUs (AMD EPYC)."]}}